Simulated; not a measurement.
{"title": "Self-diffusion of Ta in TaSi₂, by Ta vacancies", "series": ["Guests in TaSi₂, on the Ta site"], "method": "Plane-wave PAW DFT in our DFT code, in a neutral periodic cell of the ideal crystal, of fixed size, at 0 K, with no zero-point energy or spin–orbit coupling. The learned potential PET-OMat-S 1.0 proposed starting structures, and gives none of the values. r²SCAN relaxed them with quicker settings: a 2×2×2 k-mesh, a smearing of 0.2 eV, coarser grids, larger cores for a host's late metals, and plane waves that fade out around 390 eV. r²SCAN's energies are single points at those structures, on a 5×5×5 mesh (interpolated from a coarser one) with that cutoff at 390 eV and a search for lower electronic and magnetic states, and are extrapolated from a smearing of 0.1 eV to none. PBEsol, RPBE and optB86b-vdW gave single points on the coarse mesh, with spin only where r²SCAN has moments and with those structures stretched to each one's own lattice, and take r²SCAN's correction for the mesh. Tantalum has 13 valence electrons.", "search": "The potential found 14 forms and tried 55 paths between them. r²SCAN then made 15 relaxations, screened the saddles that could matter by single points, and made 8 climbing-image elastic bands, from bent starts. No saddle's vibrations were calculated. The search allows one vacancy, within 5.9 Å of the guest, and at most one host atom on a wrong site, so it leaves out clusters of vacancies. This is diffusion through the perfect lattice, while in a real film grain boundaries are often much faster.", "definitions": "The guest is one marked atom of the host's. The migration barrier is the highest saddle of the lowest path found on which the guest can travel without end, over the defect's lowest form. The activation energy also has the cost of making the vacancy. A removed host atom goes to a reservoir at either of two limits. Each is where the host meets that pure element (body-centred cubic Ta; diamond-cubic Si) or, if that comes first, where the other element's vacancies cost nothing. Each method has its own limits, which are named as in r²SCAN. These are outer bounds, which ignore antisites, the host's other compounds and any that the guest would form. A relaxation volume is by how much the defect would swell the crystal at a fixed shape (which the bulk modulus also assumes), and directions are on the conventional cell's three axes.", "known_errors": "Against measurements, the main method's activation energies with equilibrium vacancies, taken at a pure element's chemical potential or midway between the two and not at these records' narrower limits, were 51% off on average (2.25 eV, and at worst 101% too high, for Mo in MoSi₂) for 10 cases in TiC, ZrC, NbC, NiAl, MoSi₂, TiSi₂, CoSi₂ and TiN, and 9 were too high. That misses our mark for the values. The other functionals erred alike. The cell's size and the search's limits explain a part. The rest, which wasn't tested, is probably that real samples are off stoichiometry, and diffuse by clusters of defects or along boundaries. So diffusion in a real film may be many decades faster. The barrier wasn't checked apart from the other terms. In tests, a final mesh 1.6 times as dense moved 9 barriers by 0.01 eV on average (0.4% of their size, and 0.03 eV at most), and 21 vacancies' formation energies by 0.03 eV on average (1.4% of their size, and 0.13 eV at most). Cells of twice the size moved 14 barriers by 0.09 eV on average (3.0% of their size, and 0.39 eV at most), and 12 vacancies' formation energies by 0.07 eV on average (2.3% of their size, and 0.29 eV at most). VASP in our DFT code's place moved 7 barriers by 0.01 eV on average (0.3% of their size, and 0.02 eV at most), and 4 vacancies' formation energies by 0.01 eV on average (0.3% of their size, and 0.02 eV at most). The search can miss a lower path or form. Of 53 routes that a test searched again, twice as hard and with other potentials, 4 ended with a saddle or a resting form over 0.1 eV lower, and 2 with one that much higher, by up to 23% of the barrier. ", "host": {"name": "TaSi₂", "structure": "CrSi₂ type", "space_group": "P6_222 (180)", "r²SCAN lattice constants, Å": [4.777, 4.777, 6.556], "r²SCAN bulk modulus, GPa": 196, "supercell": "162 sites, at least 13.11 Å from their images", "formation energy, eV per atom": {"r²SCAN": -0.46, "PBEsol": -0.58, "RPBE": -0.44, "optB86b-vdW": -0.45}, "r²SCAN mean Bader charges, e": {"Ta": 0.94, "Si": -0.47}, "r²SCAN chemical potentials, in eV from the pure elements'": {"Ta-rich": {"Ta": 0.0, "Si": -0.69}, "Si-rich": {"Ta": -1.38, "Si": 0.0}}}, "values": {"migration barrier, eV": {"r²SCAN": 5.69, "PBEsol": 5.56, "RPBE": 5.29, "optB86b-vdW": 5.38}, "vacancy's formation energy, eV": {"against pure Ta": {"r²SCAN": 3.39, "PBEsol": 3.29, "RPBE": 2.99, "optB86b-vdW": 3.09}, "Ta-rich": {"r²SCAN": 3.39, "PBEsol": 3.29, "RPBE": 2.99, "optB86b-vdW": 3.09}, "Si-rich": {"r²SCAN": 2.01, "PBEsol": 1.54, "RPBE": 1.66, "optB86b-vdW": 1.73}}, "activation energy with equilibrium vacancies, eV": {"Ta-rich": {"r²SCAN": 9.08, "PBEsol": 8.85, "RPBE": 8.28, "optB86b-vdW": 8.47}, "Si-rich": {"r²SCAN": 7.7, "PBEsol": 7.11, "RPBE": 6.95, "optB86b-vdW": 7.11}}, "directions": "That barrier is for travel in all three dimensions.", "agreement": "r²SCAN, PBEsol, RPBE and optB86b-vdW put the migration barrier from 5.29 to 5.69 eV, a spread of 7% of r²SCAN's value."}, "rates": {"about": "Each is log₁₀ of a rate in s⁻¹, as ν exp(−E/kT) with that functional's energy. ν is 3.7 THz, the frequency in a sine-shaped well of the limiting hop's r²SCAN height, length and mass. That leaves out the entropy and the number of equivalent hops, which can add two or more decades, and an error of 0.1 eV is 0.75 decades at 400 °C.", "one vacancy's passages over the highest saddle": {"100 °C": {"r²SCAN": -64.3, "PBEsol": -62.6, "RPBE": -58.9, "optB86b-vdW": -60.1}, "400 °C": {"r²SCAN": -30.0, "PBEsol": -29.1, "RPBE": -27.0, "optB86b-vdW": -27.7}, "800 °C": {"r²SCAN": -14.1, "PBEsol": -13.6, "RPBE": -12.3, "optB86b-vdW": -12.7}}}, "the lowest form, in r²SCAN": {"form": "The guest is on a site of Ta, 0.03 Å from its centre. Empty site: Ta (3.3 Å from the guest).", "guest's nearest atoms' distances, Å": {"Si": [2.58, 2.59, 2.6, 2.61, 2.71, 2.71, 2.72, 2.72, 2.72, 2.81], "Ta": [3.22, 3.22, 3.25]}, "guest's Bader charge, e": 0.9, "guest's Bader volume, Å³": 13.9, "guest's moment, μB": 0.0, "relaxation volume, Å³": -4.4, "atoms around the guest (x y z from it, Å)": "Si 1.24 -0.64 -2.16; Si -1.28 0.67 -2.15; Si -1.27 -0.55 2.20; Si 1.21 0.68 2.21; Si 2.36 1.32 0.04; Si 2.38 -1.30 0.03; Si -0.11 2.71 0.11; Si -2.39 -1.30 0.02; Si -2.31 1.44 0.12; Si -0.01 -2.81 0.03; Ta 1.18 2.08 -2.15; Ta -1.21 -2.06 -2.16; Ta 1.19 -2.06 2.22"}, "the highest saddle, in r²SCAN": {"on a hop in which": "the guest moves 3.3 Å", "guest's nearest atoms' distances, Å": {"Si": [2.44, 2.44, 2.44, 2.44, 2.92, 2.93, 3.11, 3.12]}, "guest's Bader charge, e": 0.82, "guest's Bader volume, Å³": 16.6, "guest's moment, μB": 0.0, "relaxation volume, Å³": 4.2, "atoms around the guest (x y z from it, Å)": "Si 0.51 2.03 -1.25; Si -0.79 -1.99 1.16; Si 2.02 -0.58 1.24; Si -2.12 0.30 -1.17; Si 1.59 2.23 1.02; Si 2.73 0.25 -1.03; Si -2.89 -0.44 1.07; Si -1.82 -2.29 -1.08; Si -0.75 -0.35 3.16; Si -0.67 -0.48 -3.17"}, "path": {"about": "Energies here are r²SCAN's with the quicker settings, over form A, which is the lowest with the final ones. These hops can be repeated without end, and each round advances the guest by 2.19 Å along [0 0 1] on average.", "forms": {"A": {"energy, eV": 0.0, "form": "The guest is on a site of Ta, 0.03 Å from its centre. Empty site: Ta (3.3 Å from the guest)."}, "B": {"energy, eV": 0.0, "form": "The guest is on a site of Ta, 0.0 Å from its centre. Empty site: Ta (5.0 Å from the guest)."}, "C": {"energy, eV": 0.02, "form": "The guest is on a site of Ta, 0.03 Å from its centre. Empty site: Ta (4.6 Å from the guest)."}, "D": {"energy, eV": 0.02, "form": "The guest is on a site of Ta, 0.02 Å from its centre. Empty site: Ta (4.8 Å from the guest)."}}, "hops": [{"from": "A", "to": "B", "in which": "an atom of Ta moves 3.3 Å", "top, eV": 5.73}, {"from": "B", "to": "C", "in which": "an atom of Ta moves 3.3 Å", "top, eV": 5.73}, {"from": "C", "to": "D", "in which": "an atom of Ta moves 3.3 Å", "top, eV": 5.73}, {"from": "D", "to": "C", "in which": "an atom of Ta moves 3.3 Å", "top, eV": 5.73}, {"from": "C", "to": "B", "in which": "an atom of Ta moves 3.3 Å", "top, eV": 5.73}, {"from": "B", "to": "A", "in which": "an atom of Ta moves 3.3 Å", "top, eV": 5.73}, {"from": "A", "to": "A", "in which": "the guest moves 3.3 Å", "top, eV": 5.73}]}, "run_times": ["r²SCAN relaxation of the perfect supercell, in our DFT code (162 atoms): 145 s on 16 vCPUs (AMD EPYC).", "r²SCAN single points at the full cutoff, on the fine mesh with a search for lower electronic states, and on the coarse mesh, in our DFT code, 9 runs (161 to 162 atoms): 358 to 700 s each on 32 vCPUs (AMD EPYC, Intel Xeon).", "single points in PBEsol, RPBE, optB86b-vdW, in our DFT code, 3 runs (161 to 162 atoms): 196 to 1,016 s each on 8 vCPUs (AMD EPYC).", "relaxations of a reference crystal or molecule in each functional, in our DFT code, 6 runs (1 to 9 atoms): 5 to 43 s each on 8 vCPUs (AMD EPYC).", "a search for forms and paths with the learned potential PET-OMat-S 1.0, which only proposes structures (161 atoms): 785 s on 8 vCPUs (AMD EPYC).", "a stretch of the search for the lowest path, which is many r²SCAN relaxations and elastic bands, in our DFT code, 2 runs (161 atoms): 1,497 to 2,993 s each on 16 vCPUs (AMD EPYC).", "a search for single sites' forms with the learned potential PET-OMat-S 1.0, which only proposes structures (161 atoms): 294 s on 4 vCPUs (Intel Xeon).", "r²SCAN relaxations of one site, in our DFT code (161 atoms): 478 s on 8 vCPUs (AMD EPYC)."]}